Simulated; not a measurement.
{"formula": "SrMgO2", "space_group": "Pnma", "property": "surface energy and band edges", "of": {"face": "(1 0 0)", "termination": "Mg (out of SrMg), with half a plane of O at 0.38 Å, Sr (out of SrMg) at 0.83 Å, O at 1.42 Å, O at 2.25 Å, SrMg at 2.88 Å, 2 O at 3.29 Å, SrMg at 3.71 Å and O at 4.34 Å beneath it as cut"}, "method": {"name": "r²SCAN on a slab, with HSE06 for the band edges that are marked so", "program": "dft", "known_error": "In our tests on ten faces, ionisation energies were on average 0.4 eV off in HSE06 and 0.8 in r²SCAN, and up to 1.1 and 1.7 too low (MgO), and seven faces' affinities 0.3 and 0.4 eV off on average, and up to 0.9 and 1.2; the surface energy is untested."}, "notes": ["The band edges are the crystal's own, and leave out the face's states in the gap.", "The cut isn't flat, but goes round some atoms.", "The cut breaks 10.6 Sr–O (2.58 Å) and 5.3 Mg–O (1.96 Å) bonds per nm², for the two new faces together.", "The slab is bare and stoichiometric. A learned potential (PET-OMat) chose its cut and starting positions, from which r²SCAN relaxed it, with its middle held. A reconstruction may have been missed.", "The remaining notes are on the crystal's structure and ground state.", "The gap in r²SCAN is typically 20 to 30% too narrow, by our tests."], "caution": "Some of these results are doubtful; see the notes after them.", "structure": {"cell": {"a": 5.828, "b": 3.35, "c": 11.313}, "sites": [["Sr", "4c", 0.1723, 0.25, 0.1309], ["Mg", "4c", 0.3152, 0.25, 0.8685], ["O", "4c", 0.0712, 0.25, 0.7435], ["O", "4c", 0.25, 0.25, 0.4585]], "relaxed_in": "r²SCAN", "starting_structure": "a calculated one from the Open Quantum Materials Database", "slab": {"atoms": 48, "thickness_A": 17.5, "surface_cell": {"a": 3.35, "b": 11.31, "gamma": 90.0}}}, "values": {"surface_energy_J_per_m2": 1.19, "ionisation_energy_eV": 3.91, "electron_affinity_eV": -0.47, "ionisation_energy_hse06_eV": 4.55, "electron_affinity_hse06_eV": -0.7, "gap_at_face_eV": 2.91, "empty_surface_states_below_conduction_bottom_eV": 1.47, "tensile_surface_stress_averaged_over_directions_N_per_m": 0.0, "outer_atoms_move_out_from_slab_middle_A": {"Mg": -0.22}}, "ground_state": {"method": "r²SCAN", "program": "dft", "energy_above_hull_meV_per_atom": 104, "magnetic_order": "none"}, "notes_on_the_results": {"notes": ["The lowest of the face's empty states lies only 1.00 eV under the vacuum level, and so may reach well outside the face.", "The remaining notes are on the crystal's structure and ground state.", "Started from a learned potential's guess instead, DFT relaxes the crystal into another form, with space group Pnma and 13.22 Å³ per atom, which is 17 meV per atom lower, and which the energy above the hull doesn't count."]}, "run_times": {"this_property": ["The learned potential PET-OMat, first guess at the structure, which DFT may not use (16 atoms): 10 s on 4 vCPUs (AMD EPYC).", "The learned potential PET-OMat, screening and relaxations of candidate slabs, 3 runs (at most 128 atoms): from 33 s (1 face) to 8.6 min (13 faces) on 16 vCPUs (AMD EPYC), summing to 11 min.", "r²SCAN relaxation in a fixed cell, 2 runs (32 atoms, 10 k-points, cell with vacuum): 24 s (6 steps) and 25 s (5 steps) on 16 vCPUs.", "r²SCAN single point, 4 runs: from 5 s (16 atoms, 60 k-points) to 93 s (32 atoms, 12 k-points, cell with vacuum) on 4 vCPUs, summing to 2.3 min.", "r²SCAN relaxation in a fixed cell, 4 runs (cell with vacuum): from 8 s (16 atoms, 15 k-points, 5 steps) to 31 s (48 atoms, 10 k-points, 6 steps) on 16 vCPUs (AMD EPYC), summing to 73 s.", "r²SCAN single point, 3 runs (cell with vacuum): from 12 s (32 atoms, 24 k-points) to 21 s (48 atoms, 12 k-points) on 16 vCPUs (AMD EPYC), summing to 52 s.", "r²SCAN single point, 5 runs: from 9 s (16 atoms, 12 k-points, cell with vacuum) to 34 s (32 atoms, 8 k-points, cell with vacuum) on 4 vCPUs (AMD EPYC), summing to 92 s.", "r²SCAN single point with band energies, 3 runs (cell with vacuum): from 25 s (32 atoms, 24 k-points, bands at 37 k-points) to 61 s (48 atoms, 12 k-points, bands at 23 k-points) on 16 vCPUs (AMD EPYC), summing to 2.1 min.", "r²SCAN single point with band energies (16 atoms, 30 k-points, bands at 1 k-point): 8 s on 4 vCPUs (AMD EPYC).", "HSE06 single point, 4 runs: from 11 s (16 atoms, 30 k-points) to 53 s (32 atoms, 8 k-points, cell with vacuum) on 16 vCPUs (AMD EPYC), summing to 1.9 min.", "Together these used 4.9 vCPU-hours.", "These runs were for 3 cuts of its faces together."]}}